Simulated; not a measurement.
{"step": "Si–H → bare Si + H in a nearby bond, in a cell of charge −1", "site": "a dangling bond on Si, backed by two Si and one O", "place": "0.7 Å into the Si from interface 2, Si(001) under SiO₂", "stack": "SiO₂ on Si(001) (model 3)", "series": ["H that leaves one passivated site, to end in a nearby bond (at H111, a dangling bond on Si, backed by two Si and one O) in a stack of SiO₂ on Si(001) (model 3), by the charge", "the step X–H → bare X + H in a nearby bond, in a cell of charge −1 (X is the site's own atom), at the dangling bonds in a stack of SiO₂ on Si(001) (model 3)", "X–H → bare X + H in a nearby bond, in a cell of charge −1 (X is the site's own atom), at the dangling bond that H111 leaves in a stack of SiO₂ on Si(001) (model 3), and in stacks of the same bonding, by the channel's share of Ge"], "model": "The clean cell has 208 atoms and is 10.9 × 10.9 Å in the plane. It repeats 18 Å of Si and 12 Å of amorphous SiO₂, with no vacuum. In the plane the Si has r²SCAN's lattice constant (a = 5.444 Å). The film is one small, fully bonded network of about 2.2 g/cm³, which stands in for the glass. The channel's atoms with one, two and three bonds to O number 2, 5 and 2 at interface 1, and 2, 5 and 0 at interface 2. The cell is one of 48 networks that were annealed by switching bonds under a model of springs, with six H atoms on chosen sorts of site. The learned potential PET-MAD relaxed the lowest, and r²SCAN chose among eight for a low energy, a clean gap, a small field in the channel and a usual density. The cell was aged until 47 anneals and pushes with PET-MAD proposed nothing that r²SCAN put 0.01 eV lower. r²SCAN then relaxed its atoms and its period. A real interface has many local structures, and this is only one. The disorder of so small a cell leaves a built-in field of about 0.5 V/nm in the film, in HSE06, which shifts its levels with depth.", "method": "Plane-wave PAW DFT in our DFT code, with waves that fade out about a cutoff of 510 eV and end at 561, the one k-point (¼, ¼, ¼) and 0.01 eV of Gaussian smearing. A model of springs sketched routes for this step, with its possible partners and the sides from which they meet. A learned potential followed those, and proposed 4 routes. The meta-GGA r²SCAN took a single point at each one's top, and relaxed the ends of each, with all atoms free in a fixed lattice. It ran a climbing-image nudged elastic band of five inner images on 2 of them, and the one with about the lowest top is given, with a preference for the named bonds and for low ends. The screened hybrid HSE06 then relaxed that route's ends and band again. The values in the double range-separated hybrid HISS are single points on HSE06's structures. A charge's periodic images are removed by this study's own solution of Komsa and Pasquarello's model for layered dielectrics. A band edge is the bulk's in the same functional, lined up by the potential in its layer. Every functional's start, top and end were solved with a search for lower electronic states. This is one step at one site of one model, and another mechanism can be lower. The energies have no vibrations, tunnelling or temperature.", "known_errors": "Against 10 measured activation energies of H₂'s reaction with dangling bonds and of the H's loss, with zero-point terms, HSE06 was 0.35 eV off on average (16% of their size). That missed our marks, but beat predicting no change between like cases. The others' mean misses were: HISS 0.36 eV (17%), r²SCAN 0.39 eV (18%). At the Si and Ge of a channel, its barriers counted from H₂ in the gas were on average 0.33 eV too low (21%), and its energies to free an H atom 0.48 eV too high (18%). Some of the measured barriers count from H₂ dissolved in the oxide, which could move that first error by 0.1 eV (6%) either way. Those are all in Si, SiGe, SiC or SiO₂, and no other material's, passivant's or step's energy was checked. This stack's HSE06 barrier for holes from Si into amorphous SiO₂, as a mean over its interfaces, is 0.69 eV (15%) under the median of 4 laboratories' measurements. This stack's HSE06 barrier for electrons from the valence edge of Si into amorphous SiO₂, as a mean over its interfaces, is 0.55 eV (13%) under the median of 2 laboratories' measurements. In 162 cases drawn at random, a wider search from another seed found a top over 0.1 eV lower in r²SCAN for 11, by up to 1.05 eV (65% of its barrier). In 124 cases, VASP's r²SCAN barrier on the same structures differed by 0.01 eV on average (0.9%).", "notes": ["In HSE06 the path passes a well of at least 1.72 eV, which may come from a detour of the band, and only one of its tops was climbed.", "In r²SCAN the path passes a well of at least 1.55 eV, which may come from a detour of the band, and only one of its tops was climbed.", "In r²SCAN another route's end, with the products placed otherwise, lies 0.06 eV under this one's, so the barrier from there is that much higher.", "In HSE06, HISS and r²SCAN the start has an electron in the stack's own bands, or on atoms further from the site. Its energy then may depend on this thin cell, so no barrier or reaction energy uses it.", "In HSE06, HISS and r²SCAN the end has an electron in the stack's own bands, or on atoms further from the site. Its energy then may depend on this thin cell, so no barrier or reaction energy uses it."], "conventions": "The reaction energy is the end's less the start's. Each is this route's own local minimum, with the reactants or the products side by side, and their lowest form can lie well under it. Atoms keep their numbers in the clean stack, but for added ones and the site's own H, which follow those, and z runs across the layers. Each near atom is given in one periodic image, so a bond may cross the cell's edge. An IAO charge is an atom's charge in our DFT code's intrinsic atomic orbitals. This thin cell's gap is wider than the bulk's, so it can hold a carrier on atoms that it would leave in a thick layer.", "bonds_in_HSE06": {"broken": ["Si1–H209", "Si6–Si9"], "formed": ["Si6–H209", "Si9–H209"]}, "eV over the neutral passivated site alone and an electron at the conduction edge of Si": {"top": {"HSE06": 3.17, "HISS": 3.48, "r²SCAN": 3.11}}, "paths": {"HSE06": {"distance_along_it_angstrom": [0.0, 2.77, 5.38, 7.89, 11.16, 14.2, 15.81], "uncorrected_energy_eV": [0.0, 1.68, 1.92, 1.96, 0.23, 2.8, 2.26], "lengths_angstrom": {"Si1–H209": [1.46, 1.68, 1.53, 1.55, 1.49, 2.41, 3.4], "Si6–Si9": [2.32, 2.33, 2.33, 2.33, 2.31, 2.61, 3.07], "Si6–H209": [3.81, 3.72, 2.75, 2.78, 4.22, 1.7, 1.53], "Si9–H209": [3.04, 1.7, 2.49, 1.82, 2.8, 1.54, 1.7]}}, "r²SCAN": {"distance_along_it_angstrom": [0.0, 1.27, 3.55, 5.55, 7.75, 9.09, 10.65], "uncorrected_energy_eV": [0.0, 1.82, 1.63, 0.27, 2.16, 2.71, 2.18], "lengths_angstrom": {"Si1–H209": [1.47, 1.5, 1.67, 1.49, 2.4, 2.44, 3.38], "Si6–Si9": [2.32, 2.34, 2.33, 2.31, 2.3, 2.64, 3.08], "Si6–H209": [3.78, 2.82, 3.81, 4.18, 2.47, 1.67, 1.54], "Si9–H209": [3.04, 1.97, 1.75, 2.81, 1.64, 1.55, 1.7]}}}, "hydrogen's_vibrations_in_r²SCAN": {"moving_atoms_with_all_others_held": ["H209"], "harmonic_modes_per_cm": {"start": [655, 783, 2303], "top": [624, 960, 1863], "end": [683, 861, 1981]}, "note": "The top's unstable mode needs atoms that are held here, so it isn't among these, and the top's zero-point term keeps a mode too many.", "zero_point_energy_to_add_eV": {"barrier": {"H": -0.018, "D": -0.013}, "reverse_barrier": {"H": -0.005, "D": -0.003}, "reaction_energy": {"H": -0.013, "D": -0.01}}}, "electrons_in_HSE06": {"gap of Si, eV": 1.13, "start": {"iao_charges": {"H209": -0.12, "Si1": 0.68, "Si6": 1.05, "Si9": -0.16}, "hirshfeld_spins": {"Si40": 0.02, "Si46": 0.02, "Si55": 0.02, "Si56": 0.02}}, "top": {"iao_charges": {"H209": -0.06, "Si1": 0.24, "Si6": 1.05, "Si9": 0.06}, "hirshfeld_spins": {"Si6": 0.14, "Si16": 0.08, "Si7": 0.05, "Si9": 0.05}, "localised orbitals over the valence edge of Si": [{"eV": 0.67, "spin": "down", "filling": 1.0, "largest_shares": {"Si1": 0.4, "Si10": 0.09, "Si9": 0.09, "O154": 0.06}}, {"eV": 1.35, "spin": "up", "filling": 1.0, "largest_shares": {"Si6": 0.12, "Si16": 0.07, "H209": 0.05, "Si7": 0.05}}]}, "end": {"iao_charges": {"H209": -0.17, "Si1": 0.28, "Si6": 1.23, "Si9": 0.09}, "hirshfeld_spins": {"Si9": 0.03, "Si22": 0.02, "Si40": 0.02, "Si27": 0.02}}}, "ends_in_HSE06": {"start": [{"atom": "H209", "bonds_angstrom": {"Si1": 1.463}}, {"atom": "Si1", "bonds_angstrom": {"H209": 1.463, "O154": 1.642, "Si9": 2.332, "Si10": 2.347}, "bond_angles_degrees": [104.0, 105.2, 106.2, 108.8, 116.2, 116.8]}, {"atom": "Si6", "bonds_angstrom": {"O156": 1.634, "O184": 1.651, "Si9": 2.319, "Si16": 2.357}, "bond_angles_degrees": [103.2, 108.1, 108.7, 109.6, 113.4, 113.5]}, {"atom": "Si9", "bonds_angstrom": {"Si22": 2.307, "Si6": 2.319, "Si1": 2.332, "Si17": 2.36}, "bond_angles_degrees": [105.1, 106.1, 109.1, 109.7, 111.2, 115.3]}], "end": [{"atom": "H209", "bonds_angstrom": {"Si6": 1.534, "Si9": 1.7}, "bond_angles_degrees": [142.9]}, {"atom": "Si1", "bonds_angstrom": {"O154": 1.685, "Si9": 2.34, "Si10": 2.413}, "bond_angles_degrees": [83.3, 98.9, 105.8]}, {"atom": "Si6", "bonds_angstrom": {"H209": 1.534, "O156": 1.611, "O184": 1.621, "Si16": 2.315}, "bond_angles_degrees": [96.3, 101.8, 106.3, 110.7, 117.9, 120.0]}, {"atom": "Si9", "bonds_angstrom": {"H209": 1.7, "Si22": 2.327, "Si1": 2.34, "Si17": 2.357}, "bond_angles_degrees": [83.2, 86.9, 113.5, 114.5, 117.9, 125.3]}]}, "near_atoms_in_HSE06_angstrom": {"start": {"H209": [2.33, -0.22, -1.03], "Si9": [0.51, 0.15, 1.38], "Si6": [-0.99, 1.31, 0.05], "O156": [-0.07, 1.82, -1.2], "O184": [-2.1, 0.24, -0.55], "Si1": [1.77, -1.18, -0.08], "O154": [0.92, -2.26, -0.99], "Si22": [-0.79, -1.2, 2.73], "Si5": [-3.17, -0.9, -0.02], "O189": [-0.62, -1.45, -2.98], "Si17": [1.96, 1.62, 2.52], "Si129": [0.07, -2.75, -2.26], "Si139": [0.51, 2.89, -2.24], "Si16": [-2.09, 3.05, 1.19], "O207": [1.56, 2.14, -3.22], "Si10": [3.3, -2.44, 1.18], "Si30": [-2.13, 0.28, 3.95], "O187": [4.35, 0.51, -1.22], "Si21": [-3.44, 1.7, 2.61], "O146": [-0.76, 3.4, -3.13], "O178": [3.07, 0.0, -3.5], "Si142": [1.97, 0.94, -4.2], "Si25": [0.61, -2.51, 4.01], "Si27": [0.64, 2.97, 3.93], "Si19": [1.93, -3.79, 2.56], "Si26": [3.33, 0.28, 3.88], "Si2": [4.88, 1.66, -0.16], "Si133": [4.51, 0.19, -2.8]}, "top, those over 0.1 Å from the start": {"H209": [0.0, 0.0, 0.0], "Si9": [0.77, -0.08, 1.34], "O156": [-0.11, 1.95, -1.08], "O184": [-2.18, 0.32, -0.53], "Si1": [2.1, -1.12, -0.38], "O154": [1.05, -2.27, -1.04]}, "end, those over 0.1 Å from the start": {"H209": [-0.31, 0.93, 1.1], "Si9": [0.93, -0.18, 1.45], "Si6": [-1.18, 1.47, -0.04], "Si1": [1.94, -1.08, -0.46], "Si16": [-2.2, 3.15, 1.19], "Si10": [3.2, -2.35, 1.15]}}, "other_routes_in_r²SCAN": ["Its top lies 0.02 eV over the given one's."], "run_times": ["r²SCAN relaxation in our DFT code (208 atoms): 37 s on 16 vCPUs (AMD EPYC).", "r²SCAN single point with a search for lower states in our DFT code, 4 runs (208 atoms): 67 to 240 s each on 16 vCPUs (AMD EPYC, Intel Xeon, Intel Xeon 6975P-C).", "sketches of the reaction's routes from a model of springs: 2 s on 2 vCPUs (AMD EPYC).", "searches for saddles and their ends with a learned potential, and not DFT (208 atoms): 35 s on one shared H100.", "r²SCAN single point in our DFT code, 4 runs (208 atoms): 47 to 139 s each on 16 vCPUs (AMD EPYC, Intel Xeon).", "r²SCAN relaxation of a reaction's end in our DFT code, 8 runs (208 atoms): 135 to 1,962 s each on 16 vCPUs (AMD EPYC, Intel Xeon).", "r²SCAN elastic band in our DFT code, 2 runs (208 atoms): 3,005 to 8,264 s each on 16 vCPUs (AMD EPYC 9755, Intel Xeon).", "HSE06 relaxation in our DFT code (208 atoms): 17 s on one H200.", "HSE06 single point with a search for lower states in our DFT code (208 atoms): 27 s on one H200.", "HSE06 relaxation of a reaction's end in our DFT code, 2 runs (208 atoms): 440 to 2,080 s each on 16 vCPUs (AMD EPYC, Intel Xeon).", "HSE06 elastic band in our DFT code (208 atoms): 7,350 s on 32 vCPUs (Intel Xeon).", "HSE06 single point with a search for lower states in our DFT code, 3 runs (208 atoms): 30 to 31 s each on one H100.", "HISS single point with a search for lower states in our DFT code, 3 runs (208 atoms): 40 to 42 s each on one H100.", "HISS single point with a search for lower states in our DFT code (208 atoms): 50 s on one H200.", "r²SCAN displacements of hydrogen in our DFT code, 3 runs (208 atoms): 310 to 659 s each on 16 vCPUs (Intel Xeon, Intel Xeon 6975P-C)."]}